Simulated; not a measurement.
{"formula": "CaLa2PdIn3Ge2", "space_group": "Amm2", "property": "electric field gradients and quadrupole couplings", "method": {"name": "r²SCAN", "program": "our DFT code", "known_error": "In our tests on 74 crystals, 83 quadrupole couplings of various elements lay typically 10% from the measured ones, and within 25% four times in five, though small ones can be far off."}, "notes": ["The gradients are for atoms at rest. Vzz is the tensor's principal value of largest size. A coupling is the size of eQVzz/h, for the isotope's tabulated quadrupole moment Q (Stone, IAEA, INDC(NDS)-0833, 2021). A site's number counts its element's sites in the structure's order.", "Spin–orbit coupling is left out, which can move the gradients at and beside In. In our tests it moved some heavy elements' by next to nothing, and Bi's in Bi₂Se₃ by over half.", "The gradient at Pd is what is left of large parts that cancel. In our repeats of gradients over 0.3 × 10²¹ V/m² that passed our other checks, our DFT code's and VASP's sizes differed by over a quarter at 3 of 36 sites of Pd and 12 of 55 of Pt."], "caution": "Some of these results are doubtful; see the notes after them.", "structure": {"cell": {"a": 4.496, "b": 12.999, "c": 7.54}, "sites": [["Ca", "2a", 0, 0, 0], ["La", "4d", 0, 0.2059, 0.3855], ["Pd", "2a", 0, 0, 0.5948], ["In", "2b", 0.5, 0, 0.3515], ["In", "4e", 0.5, 0.1185, 0.7118], ["Ge", "4e", 0.5, 0.1663, 0.0925]], "relaxed_in": "r²SCAN", "starting_structure": "a calculated one from the Open Quantum Materials Database"}, "values": {"sites": {"Ca": {"Vzz_1e21_V_per_m2": 0.75, "asymmetry": 0.51, "isotope": "43Ca", "quadrupole_coupling_size_MHz": 0.74, "highest_NQR_line_MHz": 0.154}, "La": {"Vzz_1e21_V_per_m2": -3.17, "asymmetry": 0.71, "isotope": "139La", "quadrupole_coupling_size_MHz": 15.8, "highest_NQR_line_MHz": 3.2}, "Pd": {"Vzz_1e21_V_per_m2": 0.52, "asymmetry": 0.63, "isotope": "105Pd", "quadrupole_coupling_size_MHz": 8.26, "highest_NQR_line_MHz": 2.32}, "In1": {"Vzz_1e21_V_per_m2": -10.7, "asymmetry": 0.3, "Vzz_axis": "along a", "isotope": "115In", "quadrupole_coupling_size_MHz": 200, "highest_NQR_line_MHz": 33.2}, "In2": {"Vzz_1e21_V_per_m2": -13.1, "asymmetry": 0.28, "Vzz_axis": "along a", "isotope": "115In", "quadrupole_coupling_size_MHz": 245, "highest_NQR_line_MHz": 40.6}, "Ge": {"Vzz_1e21_V_per_m2": -13.4, "asymmetry": 0.26, "isotope": "73Ge", "quadrupole_coupling_size_MHz": 63.6, "highest_NQR_line_MHz": 10.5}}}, "ground_state": {"method": "r²SCAN", "program": "our DFT code", "energy_above_hull_meV_per_atom": 1, "magnetic_order": "none"}, "notes_on_the_results": {"notes": ["By Löwdin's projections, In1's p orbital along the axis of Vzz holds 0.87 electrons, and the two across it 0.65 each on average; In2's p orbital along the axis of Vzz holds 0.88 electrons, and the two across it 0.63 each on average. These counts move charge from anions to cations, so they compare only between sites with like neighbours, and to about 0.03 electron. In our tests such counts followed large changes of a gradient, but not always those of about 10%.", "At Ca, La, Pd and Ge, a coarser mesh of k-points may change the gradient by up to a quarter, or by 0.04 × 10²¹ V/m² where it is small."]}, "run_times": {"this_property": ["Our DFT code, r²SCAN single point with electric field gradients, 2 runs (9 atoms): 30 s (840 k-points) and 46 s (1,920 k-points) on 16 vCPUs (AMD EPYC).", "Our DFT code, r²SCAN single point (9 atoms, 384 k-points): 59 s on 4 vCPUs (AMD EPYC).", "Together these used 24 vCPU-minutes."]}}